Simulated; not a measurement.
{"formula": "PbCuAsS3", "space_group": "Pmn2_1", "property": "the electronic and static permittivities, Born charges and optical vibrations at Γ", "method": {"name": "the dielectric response, starting from the crystal as relaxed in r²SCANh", "program": "our DFT code", "run_in": "r²SCANh", "by_quantity": ["birefringence: r²SCANh, of the electrons alone, at long wavelengths; in size", "refractive index: r²SCANh, of the electrons alone, at long wavelengths"], "in_general": "Perturbation theory gives the electronic permittivity and, except in most magnets, the Born charges. Where it can't take the ground state's functional, another stands in. Harmonic vibrations give the ions' part. Against measurements, r²SCAN's electronic permittivity was typically 5% off (HSE06's 2%), at worst 31% high or 66% low, and the top frequency 3%. Across 120 crystals, r²SCAN's static permittivity was typically 4% off below 20, and 21% above. Our DFT code gives the electrons' response and force constants. A repeat uses VASP. Our own scripts take slopes where runs give only forces or Berry phases, impose symmetry and sum rules, find the modes, and apply Gonze and Lee's formulas.", "caveats": ["Our DFT code calculated the response to a field and the vibrations at Γ by perturbation theory in r²SCANh, for the relaxed crystal. The force constants come from a coarser k-mesh than usual, and are corrected by the change that r²SCAN shows between the two. The field's k-mesh was a little too coarse. So the response is corrected by two thirds of the change that r²SCAN shows from that mesh to a converged one, since HSE06's electronic permittivity changed by about that share in our tests."]}, "values": {"electronic_permittivity": 7.65, "static_permittivity": 17.2, "refractive_index": 2.765, "birefringence": 0.104, "lowest_optical_vibration_at_Γ_in_cm⁻¹": 39, "highest_vibration_at_Γ_without_the_longitudinal_shift_in_cm⁻¹": 380, "highest_vibration_at_Γ_with_the_longitudinal_shift_in_cm⁻¹": 381}, "structure": {"cell": {"a": 7.605, "b": 8.147, "c": 8.957}, "sites": [["Pb", "2a", 0, 0.0469, 0], ["Pb", "2a", 0, 0.4195, 0.3086], ["Cu", "4b", 0.2389, 0.2265, 0.7297], ["As", "2a", 0, 0.0002, 0.4659], ["As", "2a", 0, 0.5669, 0.8814], ["S", "2a", 0, 0.2466, 0.5809], ["S", "2a", 0, 0.7174, 0.0981], ["S", "4b", 0.2246, 0.0467, 0.3044], ["S", "4b", 0.2273, 0.3963, 0.9373]], "relaxed_in": "r²SCANh", "starting_structure": "a measured one from the Crystallography Open Database"}, "notes_on_the_results": {"notes": ["Our DFT code calculated the response to a field and the vibrations at Γ by perturbation theory in r²SCANh, for the relaxed crystal. The force constants come from a coarser k-mesh than usual, and are corrected by the change that r²SCAN shows between the two. The field's k-mesh was a little too coarse. So the response is corrected by two thirds of the change that r²SCAN shows from that mesh to a converged one, since HSE06's electronic permittivity changed by about that share in our tests. Uncorrected, its mean is 7.56.", "Electronic permittivity ε∞, with the ions held: 7.88 along a, 7.75 along b and 7.31 along c, with a mean of 7.65. Well below the gap and above the vibrations, the mean gives a refractive index of 2.765, and the birefringence is 0.104.", "Born charges in e, as means over directions, with their range over an element's sites: Pb +3.36 to +3.94, Cu +0.48, As +1.78 to +1.88, S −2.24 to −1.55.", "Static permittivity, with the ions free and the cell held: 19.1 along a, 17.7 along b and 14.6 along c, with a mean of 17.2. Of the 9.52 that the ions add to the mean, 2.52 comes from the vibration at 127 cm⁻¹ (kinetic energy 88% S), 1.33 from that at 56 cm⁻¹ (72% Pb and 11% Cu) and 0.91 from that at 63 cm⁻¹ (47% Pb, 24% Cu, 17% As and 12% S). The lowest vibration that adds 0.1 or more is at 39 cm⁻¹ (62% Pb, 19% S and 16% As), and adds 0.14. The polar vibrations' mean frequency, weighted by what each adds and taken over inverse squares, is 82 cm⁻¹.", "Optical vibrations at Γ, without the longitudinal shift, run from 39 to 380 cm⁻¹, and number 69. The lowest one's kinetic energy is 62% Pb, 19% S and 16% As, and the highest one's 75% S and 25% As. With the field that a long polar wave brings, the highest frequency in any direction is 381 cm⁻¹."]}, "run_times": {"this_calculation": ["Our DFT code, r²SCANh DFPT Γ-point phonons with their ground state (24 atoms, 8 k-points): 58 min on 32 vCPUs (Intel Xeon).", "Our DFT code, r²SCAN DFPT Γ-point phonons with their ground state, 2 runs (24 atoms): 24 min (8 k-points) and 61 min (54 k-points) on 16 vCPUs (AMD EPYC).", "Our DFT code, r²SCANh single point (24 atoms, 3×3×3 k-mesh): 6.0 min on 16 vCPUs (AMD EPYC).", "Our DFT code, r²SCANh DFPT permittivity and Born charges with their ground state (24 atoms, 3×3×3 k-mesh): 23 min on 32 vCPUs (AMD EPYC).", "Our DFT code, r²SCAN DFPT permittivity and Born charges with their ground state (24 atoms, 3×3×3 k-mesh): 6.2 min on 16 vCPUs (Intel Xeon).", "Our DFT code, r²SCAN DFPT permittivity and Born charges with their ground state (24 atoms, 54 k-points, 360-point k-mesh for the field's response in a reduced basis): 19 min on 32 vCPUs (Intel Xeon).", "Together these used 80 vCPU-hours."]}}